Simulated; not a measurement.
{"formula": "Ni8PdS8", "space_group": "Fm-3m", "property": "orbital make-up of the electronic states", "method": {"name": "r²SCAN, with Löwdin's projections of the states", "program": "our DFT code", "known_error": "In our tests on 61 crystals, our DFT code and VASP agreed within 0.05 eV on a centre and 1 point on a share nine times in ten, but another choice of orbitals often changes a share by 10 to 60% of itself, and typically moves a centre by 0.1 eV, or by 0.3 for an early metal's d and 0.7 for a metal's p."}, "notes": ["Our DFT code projects the states on free atoms' orbitals, made orthogonal by Löwdin's method, and our own script averages over energy, so counts and shares are approximate.", "A shell's centre is the mean energy of the middle 80% of its filled states, over all its element's atoms, and its marks are the means around their 10% and 90% points. Its count includes its share of the bonds, so a formally empty shell has one too.", "Energies are from the Fermi level, and states are counted down to −12 eV, or −17 for S 3p. A shell may have gaps between its marks, so its centre is a mean and needn't be a level. Weight in a distant band can pull a mark far out, and the centre too.", "Densities of states are of both spins, and are converged to about 5%, except beside narrow peaks and in dips. Those at the Fermi level are averaged over about 0.1 eV, so beside a steep edge they take in its tail.", "The rest of the states lies in shells that aren't named, such as most elements' outer s, or in no orbital, as between the atoms. Most metals' empty p shells aren't projected on, so their neighbours' counts and shares take in part of that weight."], "structure": {"cell": {"a": 10.12}, "sites": [["Ni", "32f", 0.3719, 0.3719, 0.3719], ["Pd", "4a", 0, 0, 0], ["S", "8c", 0.25, 0.25, 0.25], ["S", "24e", 0.2515, 0, 0]], "relaxed_in": "r²SCAN", "starting_structure": "a calculated one from the Open Quantum Materials Database"}, "values": {"filled_shells": {"Ni 3d": {"electrons_per_atom": 8.7, "centre_eV": -2.51, "lower_mark_eV": -5.2, "upper_mark_eV": -1.0}, "Pd 4d": {"electrons_per_atom": 9.0, "centre_eV": -3.14, "lower_mark_eV": -5.9, "upper_mark_eV": -1.6}, "S 3p": {"electrons_per_atom": 4.6, "centre_eV": -5.29, "lower_mark_eV": -7.0, "upper_mark_eV": -1.6}}, "states_at_the_fermi_level_per_eV_per_atom": 0.9, "mean_states_per_eV_per_atom_in_ranges_from_the_fermi_level": {"−1.5 to 0 eV": 0.72, "−0.3 to 0 eV": 0.81, "0 to 0.3 eV": 1.18, "0 to 1.5 eV": 0.63}, "shares_at_the_fermi_level_percent": {"Ni 3d": 58, "S 3p": 33, "Pd 4d": 4, "the rest": 5}, "states_at_the_fermi_level_per_eV_per_atom_of_its_element": {"Ni 3d": 1.11, "Pd 4d": 0.61, "S 3p": 0.63}}, "ground_state": {"method": "r²SCAN", "program": "our DFT code", "energy_above_hull_meV_per_atom": 23, "magnetic_order": "none"}, "notes_on_the_results": {"notes": ["Within 1.5 eV of the Fermi level the density of states, per eV and atom and averaged over about 0.1 eV, is highest (1.54) at the lower end of that range. Within 1.5 eV of the Fermi level it is lowest (0.001) at the upper end of that range."]}, "run_times": {"this_property": ["Our DFT code, r²SCAN single point with density of states (17 atoms, 6×6×6 k-mesh, 11×11×11 k-mesh for the density of states): 15 s on 16 vCPUs (AMD EPYC)."]}}